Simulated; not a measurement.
{"formula": "KMnF3", "space_group": "Imma", "property": "magnetic ordering temperature, exchange couplings and magnons", "method": {"name": "r²SCAN+U (U = 1.7 eV on Mn) fit to collinear orders' energies, with a classical Monte Carlo", "program": "The DFT code and UppASD 6.0.2", "known_error": "On oxides and fluorides with a U it was mostly too low, and came within a quarter of the measured ordering temperature for 7 of 9 in our first test but only 1 of 11 in a second, where it gave 0.1 to 2 times the measured one, and it was far too high for a ferromagnetic iodide."}, "notes": ["The couplings are from the energies of collinear orders, with the relaxed crystal held. 15 runs were made, in cells of up to 20 atoms. The k-meshes have 32 to 64 points.", "The magnons are from linear spin-wave theory without anisotropy.", "The Curie–Weiss temperature is much rougher than an ordering temperature, and can have the wrong sign where couplings compete.", "A coupling's neighbours are the number of such pairs that an atom of its first site has, on average.", "With the same couplings, quantum spins S would have mean-field and Curie–Weiss temperatures (S + 1)/S times as large as these classical ones.", "With a U the couplings and magnons may still be too strong. Classical spins order too low, which can hide that in the temperature.", "The remaining notes are on the crystal's structure and ground state.", "In our tests on five chlorides and bromides, the gap in r²SCAN with a U was up to 1.5 eV too narrow. We have tested no fluoride, whose gap may be several eV too narrow.", "r²SCAN+U can choose the wrong magnetic order, or give one to a crystal that really has none."], "structure": {"cell": {"a": 5.907, "b": 8.34, "c": 5.954}, "sites": [["K", "4e", 0, 0.25, 0.4973], ["Mn", "4a", 0, 0, 0], ["F", "4e", 0, 0.25, 0.9506], ["F", "8g", 0.25, 0.0259, 0.25]], "relaxed_in": "r²SCAN+U (U = 1.7 eV on Mn)", "starting_structure": "a calculated one from the Materials Project"}, "values": {"neel_temperature_K": 81, "mean_field_temperature_K": 113, "curie_weiss_temperature_K": -122, "model_keeps_the_order": true, "magnon_bandwidth_meV": 12, "fastest_magnon_speed_km_per_s": 4.3, "mean_spins_with_what_they_induce_μB": {"Mn": 5.0}, "chief_couplings": [{"pair": "Mn–Mn", "distance_Å": 4.17, "neighbours": 2, "spins": "opposed", "J_meV": -5.0}, {"pair": "Mn–Mn", "distance_Å": 4.19, "neighbours": 4, "spins": "opposed", "J_meV": -5.11}, {"pair": "Mn–Mn", "distance_Å": 5.91, "neighbours": 2, "spins": "parallel", "J_meV": -0.11}, {"pair": "Mn–Mn", "distance_Å": 5.91, "neighbours": 8, "spins": "parallel", "J_meV": -0.09}, {"pair": "Mn–Mn", "distance_Å": 5.95, "neighbours": 2, "spins": "parallel", "J_meV": -0.1}]}, "measured": ["Measured on KMnF3 (Pm-3m): Curie-Weiss temperature -158 K.", "Measured on KMnF3 (Pm-3m): Néel temperature 88 K (neutron scattering).", "Measured on KMnF3 (Pm-3m): Néel temperature 88.5 K.", "Measured on KMnF3 (Pm-3m): Néel temperature 88 K (approximate value)."], "ground_state": {"method": "r²SCAN+U", "program": "dft", "energy_above_hull_meV_per_atom": 0, "magnetic_order": "antiferromagnetic"}, "notes_on_the_results": {"notes": ["They are fitted to E = −Σ J e·e over pairs of unit vectors, so a positive J favours parallel spins. There are 7 couplings, out to 7.2 Å, which take in those of longer bonds. Of the couplings, 1 is too small to tell from none, and taken as none. The fit misses the energies by 0.07 meV per spin, where those energies span 30 meV per spin.", "All of one atom's couplings add up to: Mn +29.3 meV. In such a sum each counts as positive where it favours this order. In the model, parallel spins lie 30 meV per spin above this order, with the structure held.", "In the model this order is stable against every small turn, so no spiral, canting or other order lies lower."]}, "run_times": {"this_property": ["r²SCAN+U single point, 14 runs (spin-polarised): from 6 s (10 atoms, 4×4×4 k-mesh) to 26 s (20 atoms, 32 k-points) on 4 vCPUs, summing to 2.7 min.", "r²SCAN+U single point (20 atoms, 32 k-points, spin-polarised): 10 s on 16 vCPUs (Intel Xeon).", "UppASD, classical Heisenberg Monte Carlo temperature scan with the model's ground state and spin waves (2 spins and 18 couplings per cell, supercells of some thousands of spins): 20 s on 16 vCPUs (AMD EPYC).", "Together these used 19 vCPU-minutes."]}}